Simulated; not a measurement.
{"formula": "SrGeSeO6", "space_group": "P-31c", "property": "effective masses", "method": {"name": "r²SCAN without spin–orbit coupling or phonons, as the bare bands' conductivity masses, averaged over each edge's carriers at 300 K", "program": "The DFT code and BoltzTraP2 26.3.1", "known_error": "We have no test on bands as narrow as its holes', whose masses depend strongly on the functional, and whose real carriers often hop as small polarons, while in our tests the electrons' masses of 12 semiconductors were 8% off HSE06's."}, "notes": ["A carrier's mass is the harmonic mean over directions.", "The distance to the next band is the least at one k-point, among the states within 0.1 eV of the edge.", "Coordinates of k are in the reciprocal axes of the conventional cell.", "The remaining notes are on the crystal's structure and ground state.", "The gap in r²SCAN is typically 20 to 30% too narrow, by our tests."], "values": {"electron_mass_mₑ": 0.63, "electron_masses_by_direction_mₑ": {"in the ab plane": 0.56, "along c": 0.85}, "electron_density_of_states_mass_mₑ": 0.61, "effective_density_of_conduction_states_at_300_K_per_cm3": 1.2e+19, "conduction_bottom_at": "Γ", "distance_to_the_next_conduction_band_eV": 0.38, "hole_mass_mₑ": 8.8, "hole_masses_by_direction_mₑ": {"in the ab plane": 8.6, "along c": 9.2}, "hole_density_of_states_mass_mₑ": 18, "effective_density_of_valence_states_at_300_K_per_cm3": 1.9e+21, "valence_top_at": "near k = (0.19, 0.19, 0.32)", "distance_to_the_next_valence_band_eV": 0.0}, "structure": {"cell": {"a": 4.904, "c": 10.881}, "sites": [["Sr", "2b", 0, 0, 0], ["Ge", "2c", "1/3", "2/3", 0.25], ["Se", "2d", "2/3", "1/3", 0.25], ["O", "12i", 0.0132, 0.3884, 0.6545]], "relaxed_in": "r²SCAN", "starting_structure": "a calculated one from the Alexandria database"}, "ground_state": {"method": "r²SCAN", "program": "dft", "energy_above_hull_meV_per_atom": 112, "magnetic_order": "none"}, "run_times": {"this_property": ["r²SCAN single point with band energies, 2 runs (18 atoms, 48 k-points): 7 s (bands at 1 k-point) and 9 s (bands at 40 k-points) on 4 vCPUs (AMD EPYC).", "r²SCAN single point with band energies, 4 runs (18 atoms, 48 k-points): from 12 s (bands at 146 k-points) to 25 s (bands at 320 k-points) on 16 vCPUs (AMD EPYC), summing to 72 s.", "BoltzTraP2, band interpolation and Boltzmann transport (18 atoms, 8 bands, 394 irreducible k-points): 7 s on 4 vCPUs (AMD EPYC).", "Together these used 21 vCPU-minutes."]}}